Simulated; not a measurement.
{"formula": "Mg2PtAg", "space_group": "Pmmm", "property": "electric field gradients and quadrupole couplings", "method": {"name": "r²SCAN", "program": "dft", "known_error": "These runs use's own PAW data, which differ from the ground state's."}, "notes": ["The gradients are for atoms at rest. Vzz is the tensor's principal value of largest size. A coupling is the size of eQVzz/h, for the isotope's tabulated quadrupole moment Q (Stone, IAEA, INDC(NDS)-0833, 2021).", "Spin–orbit coupling is left out, which can move the gradients at and beside Pt. In our tests it moved some heavy elements' by next to nothing, and Bi's in Bi₂Se₃ by over half.", "We haven't compared a gradient at Pt with measurement, so the known error doesn't cover it."], "caution": "Some of these results are doubtful; see the notes after them.", "structure": {"cell": {"a": 3.069, "b": 3.229, "c": 6.769}, "sites": [["Mg", "2q", 0, 0, 0.2302], ["Pt", "1f", 0.5, 0.5, 0], ["Ag", "1h", 0.5, 0.5, 0.5]], "relaxed_in": "r²SCAN", "starting_structure": "a calculated one from the Alexandria database"}, "values": {"sites": {"Mg": {"Vzz_1e21_V_per_m2": -0.14, "asymmetry": 0.06, "isotope": "25Mg", "quadrupole_coupling_size_MHz": 0.677, "highest_NQR_line_MHz": 0.203}, "Pt": {"Vzz_1e21_V_per_m2": -7.07, "asymmetry": 0.92, "Vzz_axis": "along a"}, "Ag": {"Vzz_1e21_V_per_m2": -1.28, "asymmetry": 0.64}}}, "ground_state": {"method": "r²SCAN", "program": "dft", "energy_above_hull_meV_per_atom": 25, "magnetic_order": "none"}, "notes_on_the_results": {"notes": ["By Löwdin's projections in the DFT code, Pt's d orbitals hold 9.46 electrons, and dxy + dx²−y² − (dxz + dyz)/2 − dz² is +0.08, with z along the axis of Vzz. These counts move charge from anions to cations, so they compare only between sites with like neighbours, and to about 0.03 electron. A positive imbalance makes Vzz more positive, but uneven p orbitals, which aren't counted, often outweigh it.", "The gradient at Pt is what is left of large parts that cancel.", "At Mg and Ag, a coarser mesh of k-points may change the gradient by up to a quarter, or by 0.04 × 10²¹ V/m² where it is small.", "Where the asymmetry is near 1, Vzz's sign and axis say little.", "The remaining notes are on the crystal's structure and ground state.", "The crystal lies 25 meV per atom above another structure of this formula, one from the Materials Project in space group Fm-3m."]}, "run_times": {"this_property": ["r²SCAN single point with electric field gradients (4 atoms, 14,904 k-points): 3.6 min on 4 vCPUs (Intel Xeon).", "r²SCAN single point with electric field gradients on a coarser k-mesh as a check (4 atoms, 5,814 k-points): 75 s on 4 vCPUs (Intel Xeon).", "r²SCAN single point (4 atoms, 3,136 k-points): 33 s on 4 vCPUs (AMD EPYC).", "Together these used 22 vCPU-minutes."]}}